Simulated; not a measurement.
{"formula": "CaIrIn", "space_group": "P-62m", "property": "electric field gradients and quadrupole couplings", "method": {"name": "r²SCAN", "program": "dft", "known_error": "These runs use's own PAW data, which differ from the ground state's."}, "notes": ["The gradients are for atoms at rest. Vzz is the tensor's principal value of largest size. A coupling is the size of eQVzz/h, for the isotope's tabulated quadrupole moment Q (Stone, IAEA, INDC(NDS)-0833, 2021). A site's number counts its element's sites in the structure's order.", "Spin–orbit coupling is left out, which can move the gradients at and beside Ir and In. In our tests it moved some heavy elements' by next to nothing, and Bi's in Bi₂Se₃ by over half."], "caution": "Some of these results are doubtful; see the notes after them.", "values": {"sites": {"Ca": {"Vzz_1e21_V_per_m2": -1.19, "asymmetry": 0.64, "isotope": "43Ca", "quadrupole_coupling_size_MHz": 1.18, "highest_NQR_line_MHz": 0.241}, "Ir1": {"Vzz_1e21_V_per_m2": -0.59, "asymmetry": 0.0, "Vzz_axis": "along c", "isotope": "191Ir", "quadrupole_coupling_size_MHz": 11.6, "highest_NQR_line_MHz": 5.81}, "Ir2": {"Vzz_1e21_V_per_m2": 11.3, "asymmetry": 0.0, "Vzz_axis": "along c", "isotope": "191Ir", "quadrupole_coupling_size_MHz": 224, "highest_NQR_line_MHz": 112}, "In": {"Vzz_1e21_V_per_m2": -2.43, "asymmetry": 0.31, "isotope": "115In", "quadrupole_coupling_size_MHz": 45.4, "highest_NQR_line_MHz": 7.51}}}, "structure": {"cell": {"a": 7.251, "c": 4.259}, "sites": [["Ca", "3f", 0.4135, 0, 0], ["Ir", "1a", 0, 0, 0], ["Ir", "2d", "1/3", "2/3", 0.5], ["In", "3g", 0.7471, 0, 0.5]], "relaxed_in": "r²SCAN", "starting_structure": "a calculated one from the Alexandria database"}, "ground_state": {"method": "r²SCAN", "program": "dft", "energy_above_hull_meV_per_atom": 64, "magnetic_order": "none"}, "notes_on_the_results": {"notes": ["At Ir1, a coarser mesh of k-points changes the gradient by 23%.", "By Löwdin's projections in the DFT code, Ir1's d orbitals hold 8.33 electrons, and dxy + dx²−y² − (dxz + dyz)/2 − dz² is +0.11, with z along the axis of Vzz; Ir2's d orbitals hold 8.37 electrons, and dxy + dx²−y² − (dxz + dyz)/2 − dz² is −0.17, with z along the axis of Vzz. These counts move charge from anions to cations, so they compare only between sites with like neighbours, and to about 0.03 electron. A positive imbalance makes Vzz more positive, but uneven p orbitals, which aren't counted, often outweigh it.", "The gradient at Ir1 and Ir2 is less sure than the known error says.", "At Ca and In, a coarser mesh of k-points may change the gradient by up to a quarter, or by 0.04 × 10²¹ V/m² where it is small.", "The remaining notes are on the crystal's structure and ground state.", "Another structure of this formula, one built by analogy with a form of CaRhIn, in space group Pnma, lies 24 meV per atom below the crystal."]}, "run_times": {"this_property": ["r²SCAN single point with electric field gradients (9 atoms, 2,736 k-points): 3.6 min on 4 vCPUs (Intel Xeon).", "r²SCAN single point with electric field gradients on a coarser k-mesh as a check (9 atoms, 1,215 k-points): 2.2 min on 4 vCPUs (Intel Xeon).", "r²SCAN single point (9 atoms, 588 k-points): 51 s on 4 vCPUs (Intel Xeon).", "Together these used 26 vCPU-minutes."]}}